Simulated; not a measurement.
{"formula": "Ba2Cu2HfSe5", "space_group": "C2/m", "property": "electric field gradients and quadrupole couplings", "method": {"name": "r²SCAN+rVV10", "program": "dft", "known_error": "In our tests on 74 crystals, 83 quadrupole couplings of various elements lay typically 10% from the measured ones, and within 25% four times in five, though small ones can be far off."}, "notes": ["The gradients are for atoms at rest. Vzz is the tensor's principal value of largest size. A coupling is the size of eQVzz/h, for the isotope's tabulated quadrupole moment Q (Stone, IAEA, INDC(NDS)-0833, 2021). A site's number counts its element's sites in the structure's order.", "Spin–orbit coupling is left out, which can move the gradients at and beside Hf. In our tests it moved some heavy elements' by next to nothing, and Bi's in Bi₂Se₃ by over half.", "The remaining notes are on the crystal's structure and ground state.", "r²SCAN+rVV10 puts Cu's and Ag's filled d levels too high, so such a compound's gap is typically 0.6 to 1.1 eV too narrow, and can close."], "caution": "Some of these results are doubtful; see the notes after them.", "values": {"sites": {"Ba": {"Vzz_1e21_V_per_m2": -7.06, "asymmetry": 0.95, "isotope": "137Ba", "quadrupole_coupling_size_MHz": 40.3, "highest_NQR_line_MHz": 23.0}, "Cu": {"Vzz_1e21_V_per_m2": 1.58, "asymmetry": 0.07, "Vzz_axis": "towards a neighbouring Se", "isotope": "63Cu", "quadrupole_coupling_size_MHz": 8.38, "highest_NQR_line_MHz": 4.19}, "Hf": {"Vzz_1e21_V_per_m2": -18.1, "asymmetry": 0.39, "isotope": "177Hf", "quadrupole_coupling_size_MHz": 1472, "highest_NQR_line_MHz": 311}, "Se1": {"Vzz_1e21_V_per_m2": 16.8, "asymmetry": 0.38}, "Se2": {"Vzz_1e21_V_per_m2": 6.29, "asymmetry": 0.86}, "Se3": {"Vzz_1e21_V_per_m2": -5.42, "asymmetry": 0.38}}}, "structure": {"cell": {"a": 14.04, "b": 4.093, "c": 9.504, "beta": 115.76}, "sites": [["Ba", "4i", 0.1759, 0, 0.7024], ["Cu", "4i", 0.4499, 0, 0.7147], ["Hf", "2a", 0, 0, 0], ["Se", "2d", 0, 0.5, 0.5], ["Se", "4i", 0.1454, 0, 0.2996], ["Se", "4i", 0.3864, 0, 0.0511]], "relaxed_in": "r²SCAN+rVV10", "starting_structure": "a calculated one, made by putting other elements into a structure from the Materials Project or the Crystallography Open Database and relaxing it with the learned potential PET-OMat"}, "ground_state": {"method": "r²SCAN+rVV10", "program": "dft", "energy_above_hull_meV_per_atom": 0, "magnetic_order": "none"}, "notes_on_the_results": {"notes": ["By Löwdin's projections, Cu's d orbitals hold 9.78 electrons, and dxy + dx²−y² − (dxz + dyz)/2 − dz² is +0.03, with z along the axis of Vzz. These counts move charge from anions to cations, so they compare only between sites with like neighbours, and to about 0.03 electron. A positive imbalance makes Vzz more positive, but uneven p orbitals, which aren't counted, often outweigh it.", "Where the asymmetry is near 1, Vzz's sign and axis say little."]}, "run_times": {"this_property": ["r²SCAN+rVV10 single point with electric field gradients (10 atoms, 189 k-points): 10 s on 16 vCPUs (AMD EPYC).", "r²SCAN+rVV10 single point (10 atoms, 189 k-points): 15 s on 16 vCPUs (AMD EPYC).", "Together these used 6.7 vCPU-minutes."]}}